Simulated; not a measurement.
{"formula": "ZnVCrO4", "space_group": "I4_1/a", "property": "random alloy", "of": {"alloy": "Zn(V1-xCrx)2O4", "x": 0.5}, "method": {"name": "r²SCAN+U (U = 1 eV on Cr and 1 eV on V) on a special quasirandom cell of 56 atoms, at 0 K and without the entropy of mixing; the gap is HSE06's without spin–orbit coupling, from that cell's highest filled level to its lowest empty one", "program": "The DFT code, and icet 4.0 for the arrangement", "known_error": "In our tests on 44 magnetic insulators of 3d metals, HSE06 missed the measured gap, mostly an edge of absorption, by 0.7 eV on average, and was usually too wide."}, "notes": ["The gap is that of one small arrangement, whose outermost levels may lie on a few atoms, so it can differ in a larger cell.", "r²SCAN+U can choose the wrong magnetic order for an end member, or give one to a crystal that really has none.", "The distances are means over each shared site's 6 nearest atoms.", "The formation energy is relative to hcp Zn, Cr's fitted energy, V's fitted energy and O₂'s fitted energy."], "structure": {"origin_choice": 2, "cell": {"a": 5.927, "c": 8.354}, "sites": [["Zn", "4a", 0, 0.25, 0.125], [{"V": 0.5, "Cr": 0.5}, "8d", 0, 0, 0.5], ["O", "16f", 0.0037, 0.0204, 0.7387]], "relaxed_in": "r²SCAN+U", "starting_structure": "one between the relaxed ZnV2O4 and ZnCr2O4, both begun in the structure of ZnV2O4, which is a measured one from the Crystallography Open Database"}, "values": {"band_gap_eV": 2.88, "mixing_energy_meV_per_atom": 5.3, "interaction_parameter_eV_per_shared_site": 0.074, "formation_energy_eV_per_atom": -2.295, "net_spin_moment_μB_per_atom": 0.0, "mean_sizes_of_spin_moments_in_atomic_spheres_μB": {"Cr": 2.42, "V": 1.51}, "density_g_per_cm3": 5.26, "volume_Å3_per_atom": 10.48, "volume_above_vegards_law_percent": 0.1, "mean_nearest_neighbour_distances_Å": {"V–O": 2.02, "Cr–O": 2.0}}, "ground_state": {"method": "r²SCAN+U", "program": "dft", "energy_above_hull_meV_per_atom": 5}, "notes_on_the_results": {"notes": ["The cell's spins were started in the antiferromagnetic order that was found for ZnCr2O4, with its ions' orbitals filled as in the end members. No other start was tried, so a lower state may exist, and a real alloy's spins may be disordered. The mixing energy is taken from each end member's own lowest state, which for ZnV2O4 is antiferromagnetic.", "The structure is the supercell's average, in ZnV2O4's symmetry, and the atoms lie up to 0.05 Å from its sites. A learned potential took the relaxation's first steps, and DFT finished it.", "Another structure of this formula, one from Alexandria in space group Imma, is level with the crystal, and has nearly the same volume."]}, "run_times": {"this_property": ["r²SCAN+U single point (14 atoms, 4×4×4 k-mesh, spin-polarised): 6 s on 4 vCPUs (AMD EPYC 9R45).", "r²SCAN+U search for the lowest filling of the orbitals, 3 runs (spin-polarised, light settings): from 15 s (28 atoms, 8 k-points) to 2.3 min (14 atoms, 16 k-points) on 4 vCPUs (Intel Xeon), summing to 4.6 min.", "r²SCAN+U single point, 26 runs: from 5 s (14 atoms, 4×4×4 k-mesh, light settings) to 64 s (14 atoms, 4×4×4 k-mesh, spin-polarised) on 4 vCPUs, summing to 10 min.", "r²SCAN+U single point, 20 runs (spin-polarised): from 9 s (28 atoms, 36 k-points, light settings) to 5.9 min (56 atoms, 96 k-points) on 16 vCPUs (AMD EPYC), summing to 11 min.", "r²SCAN+U relaxation, 3 runs (14 atoms, 5×5×5 k-mesh, spin-polarised): from 17 s (3 steps) to 49 s (10 steps) on 4 vCPUs (Intel Xeon), summing to 1.8 min.", "r²SCAN+U relaxation, 2 runs (spin-polarised, 2 steps): 4 s (14 atoms, 288 k-points) and 4 s (28 atoms, 150 k-points) on one H100 GPU.", "r²SCAN+U relaxation, 9 runs (spin-polarised): from 19 s (28 atoms, 36 k-points, 6 steps) to 6.4 min (56 atoms, 3×3×3 k-mesh, 6 steps) on 16 vCPUs, summing to 12 min.", "r²SCAN+U single point with band energies, 3 runs (28 atoms, 150 k-points, spin-polarised): from 41 s (bands at 10 k-points) to 87 s (bands at 54 k-points) on 4 vCPUs (AMD EPYC 9R45), summing to 2.9 min.", "r²SCAN+U single point with band energies, 5 runs (spin-polarised): from 22 s (28 atoms, 150 k-points, bands at 19 k-points) to 8.3 min (56 atoms, 96 k-points, bands at 97 k-points) on 16 vCPUs (AMD EPYC), summing to 17 min.", "The learned potential PET-OMat, first guess at the structure, which DFT may not use (28 atoms): 10 s on 4 vCPUs (AMD EPYC).", "The learned potential PET-OMat, relaxations of the shaken end members, with the choice of their supercell (56 atoms): 37 s on 4 vCPUs (AMD EPYC).", "icet and the learned potential PET-OMat, search for a special quasirandom structure, and its relaxation to start DFT from (56 atoms): 41 s on 4 vCPUs (Intel Xeon).", "HSE06 single point with band energies (56 atoms, 18 k-points, bands at 1 k-point, spin-polarised): 7.6 min on 32 vCPUs (AMD EPYC).", "Together these used 16 vCPU-hours and 8 s of an H100.", "Its runs, timed or not, include those on its pure end members."]}}